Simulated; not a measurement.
{"formula": "CoTi2S4", "space_group": "Fd-3m", "property": "magnetic ground state among collinear orders", "method": {"name": "r²SCAN", "program": "dft", "known_error": "On metals of V to Ni other than oxides and halides in our tests, it told rightly whether a magnet has a net moment or is an antiferromagnet in 82 of 96, made strong magnets' net moments 14% too large on average, and gave moments to 13 of 22 that have no magnetic order. Its competing phases and elements may have used any of our builds. Put on one zero, their energies agreed within 0.13 meV per atom in nine of ten, but about one magnetic run in fifty ended in another state."}, "notes": ["The moments are spins alone, and a site's is that within a sphere whose radius is about 0.4 of its atom's shortest bond.", "Moments that are too large can reverse the polarisation's sign, as they do in iron.", "In our tests r²SCAN made most magnetic metals' net moments too large, a few by over half. A weak moment can be several times too large, and even a large one may not be real.", "Without a U, r²SCAN can turn an insulating sulfide or selenide with moments into a metal, as r²SCAN did GaV₄S₈ in our tests, though most such metals had no gap in HSE06 either."], "caution": "Some of these results are doubtful; see the notes after them.", "values": {"magnetic_order": "ferrimagnetic", "kind_of_order_is_decided_in_this_method": true, "net_moment_μB_per_formula_unit": 1.0, "magnetisation_T": 0.092, "site_moments_μB": {"Co": 2.1, "Ti": -0.61, "S": 0.06}, "spin_polarisation_at_fermi_level_percent": -97, "list_of_orders": [{"order": "parallel spins on Co with Ti opposed", "energy_meV_per_magnetic_atom": 0}, {"order": "spins opposed in 3/4 of the Co–Co pairs at 4.35 Å (0.6 μB on only 3/4 of the Ti)", "energy_meV_per_magnetic_atom": 37}, {"order": "spins opposed in 1/4 of the Co–Co pairs at 4.35 Å (0.4 μB on Ti)", "energy_meV_per_magnetic_atom": 45}, {"order": "spins opposed in half of the Co–Co pairs at 4.35 Å (0.2 to 0.5 μB on Ti)", "energy_meV_per_magnetic_atom": 49}, {"order": "spins opposed in all of the Co–Co pairs at 4.35 Å (0.4 μB on Ti)", "energy_meV_per_magnetic_atom": 62}]}, "structure": {"origin_choice": 2, "cell": {"a": 10.037}, "sites": [["Co", "8a", 0.125, 0.125, 0.125], ["Ti", "16d", 0.5, 0.5, 0.5], ["S", "32e", 0.2543, 0.2543, 0.2543]], "relaxed_in": "r²SCAN", "starting_structure": "a calculated one from the Alexandria database"}, "ground_state": {"method": "r²SCAN", "program": "dft", "energy_above_hull_meV_per_atom": 30}, "notes_on_the_results": {"notes": ["By their coarse meshes of k-points, the list's energies can be several meV off.", "The polarisation is averaged over about 0.1 eV, and is negative since it favours the minority spin.", "The crystal lies 30 meV per atom above another structure of this formula, one from the Materials Project in space group C2/m.", "Spins are parallel out to 3.55 Å, and opposed in all of the Co–Ti pairs at 4.16 Å and in none of the Co–Co pairs at 4.35 Å.", "This is the lowest state found from 15 collinear starts. The list's distances and energies, per Co or Ti atom, are from rougher runs with fewer k-points, on the structure relaxed from parallel spins. With the two compared states relaxed and with the full k-points, the best other state whose large spins aren't parallel lies 34 meV per Co or Ti atom higher. The list leaves out the state without moments, which lies at +339.", "The majority spin has a gap of 0.67 eV, with the Fermi level within 0.05 eV of its upper edge."]}}